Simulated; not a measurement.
{"material": "C2/m Pt₃Si(10-1) on Fm-3m Co₂FeAl(110)", "family": "joints between two conductors", "design": {"substrate": "Co2FeAl", "film": "Pt3Si", "fit": 1}, "method": "One abrupt interface between two stoichiometric slabs in vacuum, at 0 K, with the film strained to the substrate. Indices are on the axes of each space group's standard setting. Each crystal was relaxed beforehand in r²SCAN+rVV10 in VASP. The learned potential PET-MAD ranked its faces and endings, and with D3 chose the arrangement, and but for magnetic metals and some other magnets set the film's thinning and inner displacements and each slab's far face, which DFT holds as they are. r²SCAN+rVV10 in our DFT code (PAW, 480 eV, dipole correction) relaxed up to 6 Å on each side of the interface, and the same atoms of each slab alone, for up to three pairs of endings. The values are those of the pair with the highest work of separation less the cost of its two cuts, which is the potential's less what the bare slabs gain in DFT.", "check_against_measurements": {"summary": "The works were compared with published values for 30 pairs. The 6 pairs of solid elements, whose values rest on estimated surface energies, were 0.27 J/m² off (root mean square), but the 24 of a metal on a carbide, nitride or boride, mostly measured as liquid drops and then raised by 28% (the median by which the solid metals' calculated surface energies exceed their liquids' measured surface tensions), were 1.3 J/m² too high on average, and their differences hardly beat predicting none (1.15 against 1.26 J/m²). The work functions of 41 faces, nearly all of elements, were 0.31 eV off, and 0.11 eV too low on average. Works between other compounds, and the distance, are unchecked. About a fifth of the library was added after this comparison: most of its magnets, ordered alloys and semimetals, every crystal of over 24 atoms, and those with Pr, Nd or a noble gas.", "properties": {"work of separation": {"bar": "missed, with an error in a change of 1.18 J/m², against a bar of 0.45 and 1.44 for predicting no change", "least_change_taken_as_resolved": "1.45 J/m²"}, "contact potential": {"bar": "missed, with an error in a change of 0.41 eV, against a bar of 0.30 and 0.82 for predicting no change", "least_change_taken_as_resolved": "0.45 eV"}}}, "warnings": ["Nothing tests how far the two crystals would react in time, or whether this interface could be grown. Other faces, endings or oxygen contents can give very different values."], "substrate": {"formula": "Co2FeAl", "space_group": "Fm-3m", "lattice_lengths_A": [5.644, 5.644, 5.644], "face": "(110)", "cells_in_the_ending": 1, "outer_planes_before_relaxing": "Co₂FeAl, Co₂FeAl at 2.0 Å", "on_the_relaxed_bare_face": "each element's outermost atom lies at a depth of 0.0 Å for Al, 0.1 Å for Co and 0.1 Å for Fe", "bare_work_function_eV": 4.85}, "film": {"formula": "Pt3Si", "space_group": "C2/m", "lattice_lengths_A": [7.682, 7.844, 5.382], "face": "(10-1)", "cells_in_the_ending": 1, "outer_planes_before_relaxing": "Si, Pt at 0.3 Å, Pt₄ at 1.1 Å, Pt at 1.9 Å", "on_the_relaxed_bare_face": "each element's outermost atom lies at a depth of 0.0 Å for Si and 0.4 Å for Pt", "note": "The lattice lengths are the unstrained crystal's, and the bare levels the strained film's.", "bare_work_function_eV": 5.27}, "fit": "1 cell of Pt₃Si(10-1) on 2 of Co₂FeAl(110), with [101] along [001], in 45.0 Å² and 88 atoms; the film is strained by +1.8% and +0.5% in the plane and −0.6% along its normal", "values": {"work_of_separation_J_per_m2": 3.96, "shortest_distance_across_A": 2.2, "contact_potential_eV": 0.42}, "standard_errors": {}, "definitions": {"work_of_separation_J_per_m2": "The energy to part the interface into two relaxed slabs, with the film still strained.", "shortest_distance_across_A": "The shortest distance between an atom of the substrate and one of the film.", "contact_potential_eV": "The film's work function less the substrate's, on the bare faces that join."}, "search": ["the learned potential PET-MAD, with D3's dispersion, relaxed 32 placings, and has a work of separation of 3.84 J/m² for this one", "Co₂FeAl ends, before relaxing and in one cell of its face, in Co₂FeAl, Co₂FeAl at 2.0 Å", "Pt₃Si ends, before relaxing and in one cell of its face, in Si, Pt at 0.3 Å, Pt₄ at 1.1 Å, Pt at 1.9 Å", "the potential has no spin, and was given Ni in place of Co and Cr in place of Fe", "in the search, ferromagnetic Co₂FeAl kept its bulk's structure throughout"], "other_endings": [], "bonding": "shortest distance across 2.20 Å (Si–Co, the film's atom first); contacts within 1.17 times their covalent radii and 0.7 Å of both atoms' shortest: Si–Co 4.4 per nm² at 2.20–2.29 Å, Pt–Co 13.3 per nm² at 2.40–3.02 Å, Pt–Al 13.3 per nm² at 2.63–2.70 Å, Si–Fe 4.4 per nm² at 2.64–2.65 Å, Pt–Fe 8.9 per nm² at 2.65–2.94 Å", "structure": {"cell_A": [[0.0, 5.644, 0.0], [-7.981, 0.0, 0.0], [0.0, 0.0, 38.4]], "symbols": "Co Co Fe Al Co Co Fe Al Co Co Fe Al Co Co Fe Al Co Co Fe Al Co Co Fe Al Co Co Fe Al Co Co Fe Al Co Co Fe Al Co Co Fe Al Co Co Fe Al Co Co Fe Al Si Pt Pt Pt Pt Pt Pt Si Si Pt Pt Pt Pt Pt Pt Si Si Pt Pt Pt Pt Pt Pt Si Si Pt Pt Pt Pt Pt Pt Si Si Pt Pt Pt Pt Pt Pt Si", "substrate_atoms": 48, "positions_from_the_learned_potential_A": [[-3.99, 4.23, 7.25], [-3.99, 1.41, 7.25], [-2.0, 2.82, 7.25], [-2.0, 0.0, 7.25], [-2.0, 1.41, 9.25], [-2.0, 4.23, 9.25], [-3.99, 0.0, 9.25], [-3.99, 2.82, 9.25], [-3.99, 4.23, 11.24], [-3.99, 1.41, 11.24], [-2.0, 2.82, 11.24], [-2.0, 0.0, 11.24], [-2.0, 1.41, 13.24], [-2.0, 4.23, 13.24], [-3.99, 0.0, 13.24], [-3.99, 2.82, 13.24], [-3.99, 4.23, 15.24], [-3.99, 1.41, 15.24], [-2.0, 2.82, 15.24], [-2.0, 0.0, 15.24], [-2.0, 1.41, 17.23], [-2.0, 4.23, 17.23], [-3.99, 0.0, 17.23], [-3.99, 2.82, 17.23], [0.0, 4.23, 7.25], [0.0, 1.41, 7.25], [-5.99, 2.82, 7.25], [-5.99, 0.0, 7.25], [-5.99, 1.41, 9.25], [-5.99, 4.23, 9.25], [0.0, 0.0, 9.25], [0.0, 2.82, 9.25], [0.0, 4.23, 11.24], [0.0, 1.41, 11.24], [-5.99, 2.82, 11.24], [-5.99, 0.0, 11.24], [-5.99, 1.41, 13.24], [-5.99, 4.23, 13.24], [0.0, 0.0, 13.24], [0.0, 2.82, 13.24], [0.0, 4.23, 15.24], [0.0, 1.41, 15.24], [-5.99, 2.82, 15.24], [-5.99, 0.0, 15.24], [-5.99, 1.41, 17.23], [-5.99, 4.23, 17.23], [0.0, 0.0, 17.23], [0.0, 2.82, 17.23], [-5.66, 2.9, 31.15], [-1.67, 5.64, 30.82], [-4.15, 1.27, 30.3], [-7.16, 1.27, 30.3], [-7.48, 4.11, 30.33], [-3.84, 4.11, 30.33], [-1.67, 2.51, 29.48], [-5.66, 5.33, 29.33], [-1.67, 0.21, 28.62], [-5.66, 2.95, 28.39], [-0.22, 4.18, 27.64], [-3.12, 4.18, 27.63], [-3.5, 1.38, 27.6], [-7.82, 1.38, 27.6], [-5.66, 5.4, 26.95], [-1.67, 2.58, 26.56], [-5.66, 3.01, 26.07], [-1.67, 0.18, 25.74], [-4.21, 1.44, 24.97], [-7.11, 1.39, 24.97], [-7.46, 4.22, 24.97], [-3.86, 4.26, 24.97], [-1.67, 2.65, 24.21], [-5.66, 5.45, 23.92], [-1.67, 0.27, 23.35], [-5.66, 3.08, 23.03], [-0.18, 4.32, 22.31], [-3.15, 4.32, 22.32], [-3.54, 1.48, 22.31], [-7.77, 1.47, 22.33], [-5.64, 5.52, 21.55], [-1.66, 2.65, 21.48], [-5.66, 3.21, 20.66], [-1.67, 0.32, 20.55], [-4.18, 1.65, 19.57], [-7.2, 1.63, 19.63], [-7.58, 4.39, 19.56], [-3.75, 4.43, 19.56], [-1.7, 2.74, 19.2], [-5.7, 5.59, 18.97]], "relaxed_positions_A": [[-3.99, 4.23, 7.25], [-3.99, 1.41, 7.25], [-2.0, 2.82, 7.25], [-2.0, 0.0, 7.25], [-2.0, 1.41, 9.25], [-2.0, 4.23, 9.25], [-3.99, 0.0, 9.25], [-3.99, 2.82, 9.25], [-3.99, 4.23, 11.24], [-3.99, 1.41, 11.24], [-2.0, 2.82, 11.24], [-2.0, 0.0, 11.24], [-1.99, 1.42, 13.25], [-1.99, 4.22, 13.24], [-3.99, -0.0, 13.24], [-3.99, 2.82, 13.24], [-3.99, 4.22, 15.28], [-3.98, 1.42, 15.26], [-1.99, 2.83, 15.28], [-1.98, -0.03, 15.18], [-1.99, 1.29, 17.17], [-1.99, 4.35, 17.33], [-3.99, 0.02, 17.16], [-3.95, 2.83, 17.34], [0.0, 4.23, 7.25], [0.0, 1.41, 7.25], [-5.99, 2.82, 7.25], [-5.99, 0.0, 7.25], [-5.99, 1.41, 9.25], [-5.99, 4.23, 9.25], [0.0, 0.0, 9.25], [0.0, 2.82, 9.25], [0.0, 4.23, 11.24], [0.0, 1.41, 11.24], [-5.99, 2.82, 11.24], [-5.99, 0.0, 11.24], [-5.98, 1.41, 13.24], [-5.98, 4.23, 13.24], [0.0, -0.0, 13.24], [0.0, 2.82, 13.25], [0.01, 4.22, 15.29], [0.0, 1.42, 15.27], [-5.98, 2.81, 15.21], [-5.98, 0.0, 15.22], [-5.98, 1.45, 17.21], [-5.98, 4.18, 17.19], [0.02, 0.02, 17.18], [-0.02, 2.83, 17.35], [-5.95, 2.76, 31.12], [-1.96, 5.5, 30.79], [-4.45, 1.13, 30.27], [-7.46, 1.14, 30.27], [-7.78, 3.98, 30.3], [-4.13, 3.97, 30.3], [-1.96, 2.38, 29.45], [-5.95, 5.19, 29.3], [-1.96, 0.07, 28.59], [-5.95, 2.82, 28.36], [-0.52, 4.05, 27.61], [-3.41, 4.05, 27.6], [-3.8, 1.25, 27.57], [-8.11, 1.25, 27.57], [-5.96, 5.26, 26.92], [-1.96, 2.45, 26.53], [-5.95, 2.88, 26.04], [-1.97, 0.05, 25.7], [-4.5, 1.3, 24.94], [-7.41, 1.26, 24.94], [-7.76, 4.08, 24.94], [-4.15, 4.12, 24.94], [-1.97, 2.51, 24.18], [-5.95, 5.31, 23.9], [-1.98, 0.13, 23.33], [-5.96, 2.94, 23.04], [-0.48, 4.18, 22.28], [-3.46, 4.18, 22.26], [-3.85, 1.35, 22.3], [-8.07, 1.35, 22.31], [-5.96, 5.41, 21.53], [-1.96, 2.51, 21.45], [-5.94, 3.14, 20.68], [-1.97, 0.21, 20.55], [-4.46, 1.57, 19.59], [-7.44, 1.57, 19.62], [-7.87, 4.37, 19.5], [-4.04, 4.37, 19.48], [-1.96, 2.64, 19.16], [-5.96, 5.56, 18.9]], "largest_force_eV_per_A": 0.066}, "run_times": ["structure search with the learned potential PET-MAD and D3 (88 atoms): 111 s on 16 vCPUs (AMD EPYC).", "r²SCAN+rVV10 relaxation of a slab in our DFT code, 3 runs (40 to 88 atoms): 27 to 764 s each on 16 vCPUs (AMD EPYC, Intel Xeon).", "r²SCAN+rVV10 single point of a slab in our DFT code, 3 runs (40 to 88 atoms): 34 to 819 s each on 16 vCPUs (AMD EPYC, Intel Xeon)."]}